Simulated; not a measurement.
{"film": "amorphous Ga–Zn oxide (Ga:Zn = 1:5)", "defect": "an oxygen vacancy", "method": "Plane-wave PAW DFT in VASP 6.6.1, with the potentials In_d, Ga_d_GW, Zn, O and H, at 450 eV, in a periodic amorphous cell of about 72 metal atoms, made self-consistent at the one k-point (¼, ¼, ¼). Each run begins with a rough one in PBEsol, which in a charged cell gives a BRMIX warning, as it starts from neutral atoms. Every run is a single point at a structure that r²SCAN relaxed in our DFT code, in a cell that a learned potential had quenched. A defect's structure is a minimum from a search about one site. It needn't be the lowest there, nor its charge the stable one. The cell has one defect for about 100 O, and a uniform background cancels any charge. Its O are matched to the perfect film's by the least movement, which also names any vacant site, and a distance from the defect is from the nearest of that site and its H. r²SCAN and LAK are meta-GGAs, and HSE06 is a screened hybrid. A quadrupole coupling, as NMR sees it, is C_Q = eQV_zz/h, where V_zz is the largest principal value in size of the electric field gradient at the nucleus, with the atoms at rest and no spin. η is that tensor's asymmetry, from 0 to 1, and near 1 the sign of C_Q means little. Q is 2.85783 for ²H, −25.58 for ¹⁷O, 772 for ¹¹⁵In, 107 for ⁷¹Ga and 122 for ⁶⁷Zn, in mb (Pyykkö, Mol. Phys. 116, 1328, 2018), the last good to 8%. The cores are frozen, so their polarisation is left out. The atoms described are any H, any hydroxyl's O, the nearest metal to any H on metal and, where electrons are trapped, the nearby metal or pair of metals whose spheres gain most s electrons in r²SCAN. Beside an H, those must also match the metals that hold the electrons in our DFT code. If that leaves no O or no metal, the most changed one is added, which is that within 4 Å whose 1s level the defect moves most, up or down. In, Ga and Zn count as bonded to O within 2.65, 2.35 and 2.5 Å, and to H within 2.45, 2.2 and 2.25, and H to O within 1.3.", "film's_making": "The film is modelled by 7 cubic, periodic and stoichiometric cells of 150 atoms, with no surface and no hydrogen of their own. A learned potential cooled each from a melt, at 30 K/ps from 1,900 to 700 K, at no pressure. Most compositions were cooled more slowly, but those like this one then tend to crystallise. 1 more of this film's cells was dropped for beginning to crystallise. r²SCAN relaxed the cells to zero pressure, though a cube keeps a shear stress of about 1 GPa, and aged them: it put a vacancy (neutral, and +2) or a proton at each O, or a hydride beside each metal atom, relaxed, undid that and relaxed again, and kept any form that was over 0.04 eV lower with no O–O or metal–metal bond. A wider search can still find lower ones. A sputtered or ALD film isn't made so, and its structure may differ.", "known_errors": "Against PySCF's r²SCAN with all electrons in 11 small molecules, the gradients at In, Ga and Zn were on average 10 to 12% too small with the usual potentials, and 2 to 4% with semicore ones, which free the next s and p shells. With either they were about 4% too small at O, and 3% too large at H. In four cells of amorphous InGaZnO₄, semicore potentials raised In's by 10%, Ga's by 9% and Zn's by 4%. No value here is corrected for that. In five defects' cells with the usual potentials, a cutoff of 600 eV or four k-points moved an element's in r²SCAN by under 1% on average. No larger cell was tried, and no second code has repeated a film.", "lab_check": "Against seven measured couplings of Zn, Ga and O in crystalline oxides and hydroxides, r²SCAN's median miss was 20%, which misses our bar of 15%, LAK's 20% and HSE06's 18%. r²SCAN's were 20 to 26% too small at three Ga, 43% at the one Zn, and up to 17% too large at three O. With semicore potentials, which we tried afterwards, its median miss was 18%. We found none at In or H, or in a film.", "series": "Quadrupole couplings: oxygen vacancies in amorphous Ga–Zn oxide (Ga:Zn = 1:5)", "cell": {"name": "cell 4, site 96", "atoms_with_no_defect": "Ga12 Zn60 O78", "side_Å": 12.46, "film's_density_g/cm³": 5.27}, "charge": "+2", "metals_about_the_vacant_site_in_the_perfect_film": "Ga2Zn", "atoms_within_4_Å_of_the_defect_or_described_below,_by_their_numbers_in_this_cell,_xyz_in_Å": "the vacant site: 0.00 0.00 0.00; Ga 9: -2.03 -0.09 -0.48; Zn 16: 0.17 -2.16 1.44; O 125: -1.67 -0.82 -2.04; O 78: -2.10 1.71 -0.54; O 73: -2.54 -0.73 1.10; O 96: 1.87 -1.27 1.80; O 143: 2.34 1.59 -0.64; Zn 20: 2.67 0.55 1.19; O 115: 1.62 -0.40 -2.72; Ga 5: 1.75 1.40 -2.46; Zn 14: -0.16 -1.22 -3.15; Zn 50: -1.80 -0.19 2.87; Zn 56: -0.84 3.03 -1.33; Zn 54: -0.64 2.83 1.93; O 117: 0.56 -2.78 -2.03; O 108: -0.92 -3.34 0.51; O 127: -0.37 -1.60 3.17; O 146: 0.15 2.22 -2.85; Ga 2: 2.22 -2.02 -2.04; O 87: 0.05 3.70 0.37; O 72: -1.18 1.56 3.17", "nuclei": [{"nucleus": "¹⁷O of atom 78", "is": "the most changed O within 4 Å", "neighbours_(and_how_many_O_each_metal_has)": "Ga at 1.80 Å (3 O), Ga at 1.86 Å (4 O), Zn at 1.99 Å (4 O)", "from_the_defect_Å": 2.76, "in_the_perfect_film": "Ga at 1.83 Å (4 O), Ga at 1.84 Å (4 O), Zn at 1.96 Å (4 O)", "moved_from_there_Å": 0.25, "in_the_perfect_film_in_r²SCAN": {"C_Q_MHz": 4.92, "η": 0.66}, "C_Q_MHz": {"r²SCAN": 5.29, "LAK": 4.91, "HSE06": 5.52}, "η": {"r²SCAN": 0.52, "LAK": 0.55, "HSE06": 0.53}}, {"nucleus": "⁷¹Ga of atom 9", "is": "the most changed metal within 4 Å", "neighbours": "O at 1.76, 1.78 and 1.80 Å; nearest metal Zn at 3.00 Å", "from_the_defect_Å": 2.09, "in_the_perfect_film": "O at 1.83, 1.84, 1.84 and 1.86 Å; nearest metal Ga at 3.00 Å", "moved_from_there_Å": 0.25, "in_the_perfect_film_in_r²SCAN": {"C_Q_MHz": -13.4, "η": 0.82}, "C_Q_MHz": {"r²SCAN": 64.9, "LAK": 64.8, "HSE06": 67.5}, "η": {"r²SCAN": 0.27, "LAK": 0.27, "HSE06": 0.28}}], "other_atoms_within_4_Å": {"columns": "the atom (and its neighbours), its distance from the defect in Å, C_Q in MHz in the perfect film in r²SCAN, the same here in r²SCAN, LAK and HSE06, and η here in r²SCAN", "rows": ["Zn 16 (3 O, was 4 O) 2.60 22.4 49.1 49.7 50.4 0.48", "O 125 (GaZn2) 2.76 5.32 6.52 6.11 6.68 0.79", "O 73 (GaZn2) 2.87 4.79 5.70 5.38 5.84 0.61", "O 96 (Zn4) 2.89 -2.57 -3.02 -2.88 -3.12 0.78", "O 143 (GaZn3) 2.90 -0.91 -2.99 -2.85 -3.12 0.93", "Zn 20 (4 O) 2.98 8.0 8.1 8.2 8.3 0.90", "O 115 (Ga2Zn) 3.19 -3.52 -4.65 -4.37 -4.89 0.88", "Ga 5 (4 O) 3.33 7.4 13.1 13.1 13.6 0.71", "Zn 14 (4 O) 3.38 24.2 22.8 23.3 23.5 0.81", "Zn 50 (4 O) 3.39 17.8 -17.5 -17.6 -18.0 0.95", "Zn 56 (4 O) 3.42 -13.4 -10.2 -10.3 -10.7 0.94", "Zn 54 (3 O) 3.48 40.3 39.6 40.1 -40.9 0.94", "O 117 (Ga2Zn) 3.49 5.30 5.37 4.97 5.56 0.77", "O 108 (GaZn2) 3.50 5.66 5.48 5.03 5.68 0.32", "O 127 (Zn4) 3.57 2.34 -1.42 -1.28 -1.44 0.22", "O 146 (GaZn3) 3.62 3.28 -2.96 -2.80 -3.11 0.91", "Ga 2 (4 O) 3.63 -15.5 -14.8 -14.6 -15.4 0.75", "O 87 (Zn4) 3.72 -1.56 1.89 1.86 1.93 0.91", "O 72 (Zn4) 3.72 2.78 2.59 -2.44 2.68 0.95"]}, "run_times": ["r²SCAN ground state, with core levels and field gradients, in VASP, 2 runs (149 to 150 atoms): 409 to 489 s each on 16 vCPUs (AMD EPYC).", "LAK ground state, with core levels and field gradients, in VASP (149 atoms): 568 s on 16 vCPUs (Intel Xeon).", "HSE06 ground state, with core levels and field gradients, in VASP (149 atoms): 3,067 s on 16 vCPUs (AMD EPYC)."]}